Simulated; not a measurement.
{"material": "amorphous Ge₄₄Se₃₆S₂₀", "family": "infrared chalcogenide glasses", "design": {"base": "Ge", "second": "S", "second_percent": 20, "third": "Se", "third_percent": 36, "fourth": null, "fourth_percent": 0}, "nominal_atomic_percent": {"Ge": 44.0, "S": 20.0, "Se": 36.0}, "method": "One cell of this glass, which learned potentials quenched from the melt and DFT then relaxed. One cell's values scatter about the glass's. The melts were cooled under a load, which was chosen to bring six trial glasses near their measured densities. So fast a quench leaves more disorder than a real glass has, and the composition may really crystallise or unmix. VASP then calculated the cells in r²SCAN+rVV10 at one k-point, without spin. A cell counts as relaxed if no force is over 0.15 eV/Å. A learned potential proposes how the ions follow a strain or a field, and directions in which it slides are pinned. That can leave one cell's modulus a fifth too high. The moduli are Voigt's averages, an upper bound. Neighbours are counted within 0.4 Å of the sum of their covalent radii but not across four-membered rings, and their means are over the atoms. The mean bond length averages each kind of bond's median. The formation energy is from the elements' crystals and molecules, whose runs had their own cutoff and k-meshes, with no correction. The electrons' responses are plain r²SCAN's. The spectrum is of independent electrons on a finer mesh, with the empty bands raised by HSE06's shift. Tauc's line is fitted where α is 100,000 to 400,000 per cm. The index is at 1550 nm, from that spectrum alone. The index leaves out the defects' absorption, below the Tauc gap or under 0.25 eV in r²SCAN. A nearly gapless cell's index can be a fifth from the others'.", "check_against_measurements": {"summary": "Against measurements on chalcogenide films and glasses, this method's mean error, and its root-mean-square error in a change, were: density 3% low and 4% (32 cases, and 1 with no value); Young's modulus 14% low and 20% (32 cases); index 7% high and 11% (18 cases); dielectric constant κ 4% high and 24% (8 cases, and 2 with no value); Tauc gap 22% low and 29% (27 cases). Over amorphous materials of all sorts, they were 1% high and 2% for 50 bond lengths, and 1% high and 13% for 53 coordination numbers. Between like materials the Tauc gap did no better than predicting no change. There were too few cases to judge dielectric constant κ. No formation energy or thermal conductivity was compared.", "properties": {"density": {"bar": "met", "least_change_taken_as_resolved": "10%"}, "Young's modulus": {"bar": "missed, with an error in a change of 20%, against a bar of 13% and 44% for predicting no change", "least_change_taken_as_resolved": "22%"}, "refractive index": {"bar": "missed, with an error in a change of 11%, against a bar of 3.5% and 22% for predicting no change", "least_change_taken_as_resolved": "13%"}, "mean bond length": {"bar": "missed, with an error in a change of 2.7% among films, against a bar of 2% and 22% for predicting no change", "least_change_taken_as_resolved": "4%"}, "mean coordination number": {"bar": "missed, with an error in a change of 13% (15% among films), against a bar of 10% and 69% for predicting no change", "least_change_taken_as_resolved": "17%"}}, "failed": {"Tauc gap, between like materials": "an error in a change of 29%, against a bar of 9% and 24% for predicting no change"}}, "atoms_in_the_cell": {"Ge": 44, "S": 20, "Se": 36}, "density_g_per_cm3": 4.084, "youngs_modulus_gpa": 23.192, "mean_coordination": 2.88, "mean_bond_length_angstrom": 2.41, "formation_energy_ev_per_atom": -0.175, "static_dielectric_constant": 12.904, "refractive_index": 2.791, "tauc_gap_ev": 1.387, "bulk_modulus_gpa": 16.911, "shear_modulus_gpa": 9.12, "electronic_dielectric_constant": 7.439, "hse06_gap_between_levels_at_gamma_ev": 1.46, "failures": [], "structure_from_the_learned_potential": {"cubic_cell_side_angstrom": 13.754, "positions_angstrom": {"Ge": [[6.118, 8.609, 0.701], [8.627, 3.968, 10.579], [9.402, 5.473, 13.668], [4.077, 5.817, 2.753], [8.314, 6.601, 6.739], [4.154, 1.43, 8.489], [11.134, 12.81, 7.024], [8.062, 10.452, 12.677], [12.7, 1.253, 4.371], [12.064, 2.86, 10.516], [12.105, 8.258, 8.104], [2.107, 0.96, 0.035], [0.815, 11.718, 0.737], [6.684, 11.236, 4.22], [0.301, 0.465, 12.125], [0.82, 4.263, 3.282], [10.804, 7.114, 3.055], [10.645, 10.814, 10.044], [9.685, 12.558, 1.187], [1.018, 11.956, 6.64], [2.074, 8.548, 2.159], [3.957, 13.074, 5.871], [11.348, 6.249, 10.162], [3.909, 9.328, 5.874], [13.571, 9.608, 5.046], [7.349, 11.247, 9.344], [3.296, 4.61, 9.86], [2.497, 3.157, 1.097], [10.038, 10.286, 4.886], [7.837, 5.091, 3.677], [3.828, 6.912, 6.947], [4.698, 2.256, 12.174], [12.3, 9.432, 13.52], [2.107, 8.999, 12.604], [6.57, 3.821, 9.176], [0.704, 0.598, 9.695], [5.537, 3.995, 3.725], [8.905, 1.088, 3.232], [5.966, 4.221, 13.603], [11.541, 4.891, 2.042], [9.633, 10.407, 2.413], [8.592, 13.707, 11.681], [6.149, 3.849, 6.46], [3.256, 8.057, 10.018]], "S": [[0.395, 3.997, 1.11], [5.497, 0.544, 6.936], [8.645, 9.597, 10.582], [0.041, 12.004, 12.414], [5.351, 5.248, 10.462], [5.789, 1.76, 10.059], [7.304, 10.274, 2.225], [13.136, 10.403, 1.74], [1.89, 6.312, 9.607], [12.422, 7.716, 4.509], [10.379, 8.534, 1.234], [6.21, 9.675, 5.685], [13.657, 2.534, 8.948], [4.889, 8.26, 8.585], [2.84, 13.695, 9.438], [10.191, 2.943, 9.32], [10.002, 12.007, 12.733], [4.527, 8.056, 2.581], [5.94, 6.208, 6.1], [12.341, 8.234, 10.343]], "Se": [[11.873, 1.349, 12.329], [8.639, 3.245, 12.834], [8.645, 4.226, 5.92], [2.468, 3.12, 11.469], [0.363, 7.628, 13.376], [1.971, 6.255, 3.945], [3.26, 3.503, 7.728], [4.05, 0.009, 12.922], [8.627, 12.41, 4.98], [1.904, 0.435, 5.868], [9.043, 6.346, 10.778], [9.33, 3.837, 2.248], [0.469, 8.904, 7.241], [7.705, 0.027, 1.309], [12.492, 3.985, 4.349], [11.572, 5.954, 7.804], [2.023, 10.197, 4.136], [10.338, 9.748, 7.753], [7.238, 6.404, 0.955], [12.548, 4.88, 11.635], [2.921, 10.562, 0.479], [1.33, 13.604, 2.002], [12.212, 11.604, 4.798], [4.106, 7.757, 12.216], [6.555, 12.139, 11.611], [9.28, 12.938, 9.329], [4.815, 12.623, 3.698], [3.506, 11.231, 7.391], [11.1, 0.511, 2.143], [3.495, 5.253, 0.451], [5.764, 2.647, 1.76], [2.587, 2.69, 3.461], [13.311, 12.517, 8.654], [1.867, 9.926, 10.43], [11.128, 1.358, 6.144], [8.621, 7.372, 4.209]]}}, "structure_relaxed_by_dft": {"cubic_cell_side_angstrom": 13.952, "positions_angstrom": {"Ge": [[5.914, 8.054, 0.54], [9.147, 4.054, 10.816], [9.362, 5.369, 0.082], [4.161, 5.628, 3.067], [8.279, 7.499, 6.177], [4.707, 1.583, 8.429], [9.908, 13.45, 6.221], [8.246, 10.679, 12.332], [12.012, 0.799, 3.991], [12.55, 2.818, 10.637], [12.851, 8.262, 8.356], [2.065, 0.802, 0.29], [0.65, 11.742, 0.882], [6.451, 11.649, 3.884], [0.549, 0.324, 12.34], [0.606, 4.459, 3.612], [10.414, 7.567, 2.995], [11.398, 10.94, 10.135], [9.553, 12.768, 0.924], [1.154, 11.97, 7.042], [2.052, 8.376, 2.542], [3.827, 13.289, 5.779], [11.835, 6.292, 10.404], [4.116, 9.536, 5.986], [0.107, 10.043, 5.708], [8.278, 11.605, 8.983], [3.61, 4.516, 10.251], [2.057, 2.951, 1.48], [9.965, 10.574, 4.901], [7.945, 4.997, 3.852], [4.035, 7.282, 7.324], [4.927, 1.855, 12.189], [12.214, 9.667, 13.835], [1.925, 8.921, 13.086], [7.061, 4.09, 9.44], [1.218, 0.514, 9.946], [5.62, 3.896, 4.27], [8.369, 1.274, 2.525], [5.568, 3.507, 0.31], [11.697, 5.49, 2.393], [9.348, 10.782, 2.395], [9.115, 13.927, 11.484], [6.717, 4.285, 6.9], [3.473, 8.009, 10.5]], "S": [[0.15, 4.132, 1.42], [5.409, 0.738, 6.478], [9.228, 9.827, 10.341], [0.108, 12.063, 12.684], [5.641, 5.038, 10.998], [6.696, 1.81, 9.435], [7.054, 10.532, 2.046], [13.005, 10.624, 1.88], [2.199, 6.234, 9.956], [11.368, 8.71, 4.607], [10.083, 8.914, 1.12], [6.277, 10.142, 5.548], [0.188, 2.325, 9.091], [5.122, 8.397, 9.129], [3.476, 0.197, 9.72], [10.65, 3.014, 9.461], [10.213, 12.141, 12.797], [4.511, 7.865, 2.518], [6.051, 6.502, 6.288], [12.884, 8.246, 10.613]], "Se": [[12.333, 1.279, 12.424], [9.113, 3.15, 13.004], [9.086, 5.049, 6.05], [2.699, 3.082, 11.875], [0.077, 7.693, 13.814], [2.137, 6.225, 4.318], [3.687, 3.673, 7.99], [4.169, 0.004, 13.703], [7.992, 13.379, 4.382], [1.644, 0.167, 6.017], [9.536, 6.423, 11.017], [9.67, 4.064, 2.388], [1.006, 8.367, 7.318], [7.483, 13.846, 0.626], [12.526, 4.866, 4.664], [11.992, 6.049, 8.061], [2.347, 10.11, 4.373], [11.619, 10.159, 7.712], [6.828, 5.662, 0.605], [13.019, 4.818, 11.81], [2.744, 10.504, 0.743], [1.057, 13.655, 2.156], [11.81, 12.36, 4.84], [3.844, 7.411, 12.847], [7.018, 12.5, 11.055], [10.296, 13.136, 9.381], [4.4, 12.795, 3.515], [3.647, 11.494, 7.452], [10.916, 0.628, 1.64], [3.465, 4.792, 0.82], [5.652, 2.294, 2.437], [2.185, 2.652, 3.838], [0.175, 12.473, 9.146], [2.061, 9.858, 10.901], [10.211, 1.763, 5.358], [8.008, 7.424, 3.567]]}}, "run_times": ["melt and quench on a learned NEP in LAMMPS, and an anneal on PET-MAD-S 1.6, 6 runs (100 atoms): 1,146 to 1,172 s each on 4 vCPUs (AMD EPYC).", "r²SCAN+rVV10 relaxation in VASP, 6 runs (100 atoms): 432 to 1,679 s each on 16 vCPUs (AMD EPYC, Intel Xeon).", "r²SCAN response to a field in VASP, 4 runs (100 atoms): 1,576 to 3,442 s each on 16 vCPUs (AMD EPYC).", "r²SCAN+rVV10 force constants in VASP, 4 runs (100 atoms): 502 to 668 s each on 16 vCPUs (AMD EPYC, Intel Xeon).", "r²SCAN+rVV10 elastic constants in VASP, 6 runs (100 atoms): 897 to 1,241 s each on 16 vCPUs (AMD EPYC).", "HSE06 levels in VASP, 4 runs (100 atoms): 151 to 250 s each on 16 vCPUs (AMD EPYC, Intel Xeon).", "r²SCAN optical spectrum in VASP, 4 runs (100 atoms): 478 to 1,024 s each on 16 vCPUs (AMD EPYC)."]}